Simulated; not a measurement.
{"formula": "IrGe", "space_group": "Pnma", "property": "optical response and colour of a metal", "method": {"name": "r²SCAN", "program": "dft", "known_error": "In our tests on 21 metals, its reflectance near 633 nm missed the measured one by 4 percentage points in the median, but by 19 to 28 in copper, TiN and AuAl₂, and in an earlier test by 38 in VN."}, "notes": ["The spectrum is that of independent particles, without local fields or spin–orbit coupling. The free electrons' damping isn't calculated, but taken as 0.1 eV. The transitions between bands are smeared by 0.1 eV, and their lifetimes, which would smooth peaks and dips, are left out.", "A reflectance is a flat surface's at normal incidence, and the colour is that of its mirror reflection in daylight. They and ε are means over polarisations. The film is free-standing and has that mean ε, and the sunlight is AM1.5G. The sphere is far smaller than the wavelength, and a value for a range is a mean over photon energy.", "The lowest plasmon is taken as the first energy at which ε₁ rises through zero with an ε₂ under 2, or under 5 if that zero is sharp. The strongest peak of energy loss can lie far higher. Over 8 eV ε₁ often grazes zero, so the plasmon can be many eV wide, and another zero could have counted. Its energy hasn't been tested against measurement."], "caution": "The crystal's structure or ground state is in some doubt; see the notes after the results.", "values": {"unscreened_plasma_energy_of_free_electrons_eV": 5.06, "least_unscreened_plasma_energy_over_polarisations_eV": 3.62, "polarisation_of_plasmon_and_onset": "along b", "lowest_plasmon_eV": 21.42, "interband_onset_eV": null, "reflectance_percent": {"450 nm": 46, "550 nm": 44, "633 nm": 43, "650 nm": 43}, "permittivity_at_633_nm": {"ε1": 9.0, "ε2": 15}, "interband_ε2": {"0.5 eV": 20, "0.75 eV": 13, "1 eV": 10, "1.25 eV": 11, "1.5 eV": 10, "2 eV": 15, "3 eV": 13, "5 eV": 12}, "colour_CIELAB": {"L*": 72, "a*": 1, "b*": -1, "C*": 2}, "sunlight_absorbed_by_an_opaque_piece_percent": 51, "daylight_through_a_10_nm_film_percent": 30, "width_of_hyperbolic_range_eV": 0.04, "absorption_of_a_small_sphere_in_water_um2_per_um3": {"400 to 700 nm": 12, "700 to 1350 nm": 7.4}, "mean_interband_ε2_from_800_to_2500_nm": 12}, "structure": {"cell": {"a": 5.573, "b": 3.562, "c": 6.294}, "sites": [["Ir", "4c", 0.0014, 0.25, 0.2093], ["Ge", "4c", 0.193, 0.25, 0.5772]], "relaxed_in": "r²SCAN", "starting_structure": "a measured one from the Crystallography Open Database"}, "ground_state": {"method": "r²SCAN", "program": "dft", "energy_above_hull_meV_per_atom": 0, "magnetic_order": "none"}, "notes_on_the_results": {"notes": ["The free electrons' plasma energy is 5.06 eV (3.6 along a, 6.3 along b and 4.9 along c). The plasmon is given for light polarised along b, where the crystal conducts best. That polarisation's ε₁ first rises through zero at 1.56 eV, but with an ε₂ of 10 that is too damped to count as a plasmon. The lowest zero that is sharp, or has little loss, is the plasmon at 21.42 eV.", "Up to 8 eV, the mean ε₂ of the transitions between bands has a local peak of 16 at 2.8 eV. For light polarised along b, the ε₂ of the transitions between bands is already over 1 at 0.3 eV, the lowest energy that is looked at, so no onset is given. A clear window, in which it stays under 1 just above the plasmon, is looked for only where the plasmon lies under 5 eV.", "At 633 nm, by axis, ε is 12 + 9.3i along a, 6.4 + 19i along b and 9.0 + 16i along c. Depending on the polarisation, it reflects 37% along a, 49% along b and 45% along c, a contrast of 12 points.", "Between 0.5 and 5 eV, a small sphere of it in water absorbs with its most prominent peak at 1.49 eV, where its cross-section for each volume is 9.9 μm² per μm³ and ε is −2.6 + 10i for the polarisation that absorbs most. By 5 eV that cross-section has risen further, to 32. The sphere's plasmon needs ε₁ near −3.5 and a small ε₂.", "From 0.90 eV to 1.56 eV, ε₁ is negative for one polarisation and positive for another, and that is the widest of several such stretches. But to count as hyperbolic it has to be larger in size than ε₂ in both, and no such range is 0.05 eV wide. Within that stretch it comes nearest at 1.09 eV, where ε is 8.6 + 8.6i along a, −21 + 15i along b and −2.7 + 15i along c.", "The remaining notes are on the crystal's structure and ground state.", "Learned potentials relaxed some other structures of this formula and put them higher, and DFT didn't calculate them, so one may still be lower."]}, "run_times": {"this_property": ["r²SCAN single point with independent-particle optics (8 atoms, 450 k-points, 59 empty bands): 48 min on 4 vCPUs (Intel Xeon)."]}}